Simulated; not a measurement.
{"formula": "AuSn4", "space_group": "Ccce", "property": "relaxed structure and ground state", "method": {"name": "r²SCAN", "program": "dft", "spin_orbit_shift_from": {"band gap": "r²SCAN+SOC", "formation energy": "r²SCAN+SOC"}, "in_general": "The crystal is relaxed with density functional theory in a plane-wave PAW code, using r²SCAN, a meta-GGA functional, with spin. DFT starts from a learned potential's guess (PET-MAD or PET-OMat) where that lies near the starting structure, and from the starting structure too where the guess goes far. A few collinear magnetic orders are tried wherever a moment survives, and the relaxation keeps the starting symmetry unless such an order lowers it. All this is at 0 K, for perfectly ordered crystals, without zero-point energy, spin–orbit coupling, a Hubbard U or long-range dispersion forces.", "caveats": ["Grey tin, the reference for Sn, really lies about 0.02 eV per atom below white tin, the metal (Mehl et al., arXiv:2010.07168), and r²SCAN makes that 0.13. So a metal's formation energy can be about 0.1 eV too high for each Sn atom, as our fit to measured intermetallics also finds, with a wide scatter. That changes its energy above competing phases only as far as elemental Sn is one of those competing phases."]}, "notes": ["Grey tin, the reference for Sn, really lies about 0.02 eV per atom below white tin, the metal (Mehl et al., arXiv:2010.07168), and r²SCAN makes that 0.13. So a metal's formation energy can be about 0.1 eV too high for each Sn atom, as our fit to measured intermetallics also finds, with a wide scatter. That changes its energy above competing phases only as far as elemental Sn is one of those competing phases."], "structure": {"origin_choice": 2, "cell": {"a": 6.577, "b": 11.854, "c": 6.538}, "sites": [["Au", "4a", 0, 0.25, 0.25], ["Sn", "16i", 0.1647, 0.1194, 0.5852]], "relaxed_in": "r²SCAN", "starting_structure": "a calculated one from the Materials Project", "before_relaxation": {"space_group": "Ccce", "origin_choice": 2, "cell": {"a": 6.494, "b": 11.966, "c": 6.567}, "sites": [["Au", "4a", 0, 0.25, 0.25], ["Sn", "16i", 0.1645, 0.119, 0.5827]]}}, "values": {"volume_Å3_per_atom": 25.48, "density_g_per_cm3": 8.76, "formation_energy_eV_per_atom": 0.027, "cohesive_energy_eV_per_atom": 3.27, "band_gap_eV": 0.0, "formation_energy_with_spin_orbit_eV_per_atom": 0.023, "band_gap_with_spin_orbit_eV": 0.0, "magnetic_order": "none"}, "measured": ["Measured at an unlisted temperature, in space group Aea2: a = 6.512 Å, b = 6.516 Å and c = 11.707 Å (Journal of the Less Common Metals, 1984; COD 1510307). The relaxed volume is 2.6% larger. The relaxed crystal is more symmetric than the measured one: its cell's shape differs by strains of up to 0.5%, and its atoms are displaced by up to 0.09 Å."], "notes_on_the_results": {"notes": ["Relaxed AuSn₄: space group Ccce, 10 atoms in the primitive cell, 25.48 Å³ per atom, 8.76 g/cm³", "Neighbours: Au has 8 Sn (4 at 2.89 and 4 at 2.90 Å) [square antiprism]. Sn has 2 Au at 2.89 and 2.90 Å and 7 Sn (2 at 3.04 to 3.06 and 5 at 3.46 to 3.48 Å).", "Formation energy: 0.027 eV per atom, from fcc Au (space group Fm-3m) and grey Sn (space group Fd-3m).", "Magnetism: no moments survive from a start with parallel spins.", "Band gap (r²SCAN): none, so it is a metal. The density of states at the Fermi level, averaged over about 0.1 eV, is 0.43 per eV per atom.", "In r²SCAN it is a metal with spin–orbit coupling and without it. The coupling hardly changes the density of states at the Fermi level.", "In r²SCAN the coupling lowers the formation energy by 0.004 eV per atom, to 0.023."]}, "run_times": {"this_calculation": ["The learned potential PET-MAD, first guess at the structure, which DFT may not use (10 atoms): 12 s on 4 vCPUs (AMD EPYC).", "r²SCAN single point, 4 runs (10 atoms): from 10 s (128 k-points, light settings) to 23 s (360 k-points) on 4 vCPUs (AMD EPYC), summing to 61 s.", "r²SCAN relaxation, 2 runs (10 atoms, 5 steps): 10 s (144 k-points) and 11 s (360 k-points) on 16 vCPUs (AMD EPYC).", "r²SCAN single point with band energies (10 atoms, 180 k-points, bands at 166 k-points): 13 s on 16 vCPUs (AMD EPYC).", "r²SCAN single point with density of states (10 atoms, 90 k-points, 720-point k-mesh for the density of states): 7 s on 16 vCPUs (AMD EPYC).", "r²SCAN+SOC single point with density of states (10 atoms, 90 k-points, 720-point k-mesh for the density of states): 28 s on 16 vCPUs (AMD EPYC).", "Together these used 23 vCPU-minutes."]}}